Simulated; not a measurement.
{"formula": "YBr2F", "space_group": "P6_3/mmc", "property": "effective masses", "method": {"name": "r²SCAN+rVV10 without spin–orbit coupling or phonons, as the bare bands' conductivity masses, averaged over each edge's carriers at 300 K", "program": "The DFT code and BoltzTraP2 26.3.1", "known_error": "In our tests against HSE06 with spin–orbit coupling, r²SCAN's mean masses were 8% off for the electrons of 12 semiconductors and 13% off for the holes of nine, which were mostly too light."}, "notes": ["A carrier's mass is the harmonic mean over directions.", "The distance to the next band is the least at one k-point, among the states within 0.1 eV of the edge.", "The remaining notes are on the crystal's structure and ground state.", "The gap of a halide in r²SCAN+rVV10 is typically 25 to 35% too narrow, by our tests."], "values": {"electron_mass_mₑ": 1.0, "electron_masses_by_direction_mₑ": {"in the ab plane": 0.69, "along c": 21}, "electron_density_of_states_mass_mₑ": 1.6, "effective_density_of_conduction_states_at_300_K_per_cm3": 5.2e+19, "conduction_bottom_at": "Γ", "distance_to_the_next_conduction_band_eV": 0.0, "hole_mass_mₑ": 1.2, "hole_masses_by_direction_mₑ": {"in the ab plane": 3.4, "along c": 0.53}, "hole_density_of_states_mass_mₑ": 1.9, "effective_density_of_valence_states_at_300_K_per_cm3": 6.7e+19, "valence_top_at": "Γ", "distance_to_the_next_valence_band_eV": 0.05}, "structure": {"cell": {"a": 3.953, "c": 13.991}, "sites": [["Y", "2b", 0, 0, 0.25], ["Br", "4f", "1/3", "2/3", 0.6124], ["F", "2c", "1/3", "2/3", 0.25]], "relaxed_in": "r²SCAN+rVV10", "starting_structure": "a calculated one, made by putting other elements into a structure from the Materials Project or the Crystallography Open Database and relaxing it with the learned potential PET-OMat"}, "ground_state": {"method": "r²SCAN+rVV10", "program": "dft", "energy_above_hull_meV_per_atom": 0, "magnetic_order": "none"}, "run_times": {"this_property": ["r²SCAN+rVV10 single point with band energies, 3 runs (8 atoms, 72 k-points): from 10 s (bands at 19 k-points) to 20 s (bands at 71 k-points) on 4 vCPUs, summing to 41 s.", "r²SCAN+rVV10 single point with band energies, 3 runs (8 atoms, 72 k-points): from 6 s (bands at 118 k-points) to 9 s (bands at 320 k-points) on 16 vCPUs (Intel Xeon), summing to 22 s.", "BoltzTraP2, band interpolation and Boltzmann transport (8 atoms, 12 bands, 216 irreducible k-points): 15 s on 4 vCPUs (AMD EPYC).", "Together these used 9.6 vCPU-minutes."]}}